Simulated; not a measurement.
{"formula": "CrS2", "space_group": "P6_3/mmc", "property": "effective masses", "method": {"name": "r²SCAN+rVV10 without spin–orbit coupling or phonons, as the bare bands' conductivity masses, averaged over each edge's carriers at 300 K", "program": "The DFT code and BoltzTraP2 26.3.1"}, "notes": ["A carrier's mass is the harmonic mean over directions.", "The distance to the next band is the least at one k-point, among the states within 0.1 eV of the edge.", "The masses are averaged over magnetic domains.", "The moments are held in their order, which a real crystal may have lost at 300 K. Another order, even of nearly the same energy, can halve or double a heavy mass.", "The magnetic cell is 4 times as large as the crystal's primitive cell. That folds the bands, so the next band can be the same one, brought from another wavevector.", "The remaining notes are on the crystal's structure and ground state.", "Without a U, the gap in r²SCAN+rVV10 of a compound with moments on an open d shell can be several times too narrow.", "r²SCAN+rVV10 can choose the wrong magnetic order, or give one to a crystal that really has none."], "caution": "Some of these results are doubtful; see the notes after them.", "values": {"electron_mass_mₑ": 4.4, "electron_masses_by_direction_mₑ": {"in the ab plane": 3.4, "along c": 10}, "electron_density_of_states_mass_mₑ": 12, "effective_density_of_conduction_states_at_300_K_per_cm3": 1.1e+21, "distance_to_the_next_conduction_band_of_its_spin_eV": 0.0, "hole_mass_mₑ": 4.7, "hole_masses_by_direction_mₑ": {"in the ab plane": 4.5, "along c": 5.0}, "hole_density_of_states_mass_mₑ": 7.2, "effective_density_of_valence_states_at_300_K_per_cm3": 4.8e+20, "distance_to_the_next_valence_band_of_its_spin_eV": 0.0}, "structure": {"cell": {"a": 3.108, "c": 12.151}, "sites": [["Cr", "2c", "1/3", "2/3", 0.25], ["S", "4f", "1/3", "2/3", 0.6304]], "relaxed_in": "r²SCAN+rVV10", "starting_structure": "a guess, made by putting other elements into a known structure and scaling its cell"}, "ground_state": {"method": "r²SCAN+rVV10", "program": "dft", "energy_above_hull_meV_per_atom": 177, "magnetic_order": "antiferromagnetic"}, "notes_on_the_results": {"notes": ["Two bands of one spin meet at the valence top, to within 5 meV.", "The remaining notes are on the crystal's structure and ground state.", "Another structure of this formula, one from the Materials Project in space group P-3m1, lies 56 meV per atom below the crystal.", "A non-collinear magnetic order, of which none was calculated, is likely to be lower.", "In its magnetic order, a distortion strains the crystal by up to 0.4%, which is averaged out in the structure that is given."], "on_the_method": {"known_error": "We have no test on magnets or on bands as narrow as its electrons' and holes', whose masses depend strongly on the functional, and whose real carriers often hop as small polarons."}}, "run_times": {"this_property": ["r²SCAN+rVV10 single point with band energies, 7 runs (24 atoms, 108 k-points, spin-polarised): from 20 s (bands at 36 k-points) to 57 s (bands at 320 k-points) on 16 vCPUs, summing to 4.3 min.", "BoltzTraP2, band interpolation and Boltzmann transport (24 atoms, 20 bands, 518 irreducible k-points): 24 s on 4 vCPUs (AMD EPYC).", "Together these used 71 vCPU-minutes."]}}